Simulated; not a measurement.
{"step": "SiHN(C(CH3)(NCH3))(CH3)* → SiN(C(CH3)(NCH3))(CH3)* + H*", "face": "Co(0001)", "about": "Part of a network of reactions for the thermal atomic layer deposition of Co on itself. The slab was cut from the crystal at rev-vdW-DF2's lattice (a = 2.478, c = 4.003 Å), and is 6.0 Å thick, with its lowest 50% of atoms held. It's a magnet in rev-vdW-DF2, with up to 1.7 μB on an atom, and the learned potentials that proposed its structures take no spin. In rev-vdW-DF2's tests of this slab with Cl, CO and an adatom, a finer k-mesh than the energies' moved an energy of adsorption by up to 0.02 eV (1.2%), a wider cell (where the site was the same) by 0.01 eV (0.7%), and more held layers by 0.02 eV (0.9%), where the percentages are of those energies' mean size. r²SCAN+rVV10 makes the clean slab a stronger magnet than rev-vdW-DF2 does (1.80 μB an atom against 1.67), and can stand apart on it: counted from CH₄ and H₂, it puts a C atom 0.67 eV higher, against at most 0.13 on the pure metals without spin.", "method": "Plane-wave PAW DFT in our DFT code. rev-vdW-DF2 made the structures and vibrations, from starts that learned potentials proposed, and r²SCAN+rVV10, optB88-vdW and RPBE are single points on those structures. optB88-vdW is close kin to rev-vdW-DF2, so their agreement shows little, and RPBE has no dispersion, so it binds large fragments too weakly. A star marks what is adsorbed. Each fragment is alone in its cell on a clean face, where a film that grows is crowded and rough. Energies are electronic, with no zero-point energy unless they say so. The slab is Co64, with its lowest 32 atoms held, in a cell of 0.85 nm² by 22.5 Å, with a dipole correction. Its k-mesh is 2×2 shifted for structures and 3×3 shifted for energies, which are extrapolated from a Gaussian smearing of 0.2 eV. Each energy had a search for lower electronic states. rev-vdW-DF2's also tested for a magnet, and the other methods have spin only where it found one. Wavenumbers are with the slab held still, so by the reduced mass the stretch of a bond to one of its atoms is too low, by up to about half where that atom is much the lighter. Reactants and products are each at their lowest found, and apart, from runs that aren't among those timed here. Atoms count as bonded within 1.22 times the sum of their covalent radii plus 0.1 Å, and hollows of different stacking aren't told apart.", "search": "The learned potential PET-MAD began 18 scans and 40 guesses with the bonds half made, and refined the lowest, which it also tried at 24 other places. Another learned potential climbed from 32 copies of the lowest tops. DFT tried 3 of the lowest paths, and a lower one may exist. Moves between sites and conformers are taken to be faster than the step. One calculator jumped between all these structures, which is the likely cause of any warning on its trajectory's energy.", "known_errors": ["Against 15 barriers of small molecules on Ru, Rh, Ir and NiAl, derived from measurements (three are those of functionals that match molecular beams, one of them RPBE), the mean absolute error was 0.41 eV (46% of the mean size) in rev-vdW-DF2, 0.50 (55%) in r²SCAN+rVV10, 0.35 (39%) in optB88-vdW and 0.16 (18%) in RPBE. On average rev-vdW-DF2 put the 7 from the gas 0.56 eV (77%) too low, the 5 splittings on the surface 0.29 eV (31%) too low and the 3 recombinations 0.28 eV (22%) too high. In rev-vdW-DF2, 29 differences between them of over 0.2 eV (0.87 on average) were 58% off, and 86% had the right sign. So rev-vdW-DF2 missed our pass mark (0.2 eV and 25%, with differences under 50% off and 85% right in sign). RPBE met it. Trends between faces are barely tested. No measured case had a halogen, a precursor or a large ligand, or was on Mo or a silicide.", "A random 162 steps were searched again on PET-MAD alone, about three times as hard and from another seed. In rev-vdW-DF2 its top was over 0.1 eV lower (about 14% of a typical barrier) in 24, and that much higher in 11. Only 10 of the lower ones were converged saddles that lead to the products, and those were at most 0.5 eV lower.", "As a test of the program alone, VASP made r²SCAN+rVV10 single points on the same structures for 1099 steps of smaller fragments without spin. Its barriers differed from our DFT code's by a mean 0.004 eV (0.6% of their mean size), and by at most 0.03."], "outcome": "The top is a saddle that was converged on DFT's forces, with a negative curvature along its mode. DFT relaxations from its two sides gave the structures before and after it. Those could stop at 0.05 eV/Å, so either may be a shelf and no true minimum.", "top_above_the_reactants_eV": {"rev-vdW-DF2": 0.32, "r²SCAN+rVV10": 0.49, "optB88-vdW": 0.45, "RPBE": 0.77, "range": "0.45 eV, 89% of their mean size (0.17 eV without RPBE)"}, "reaction_energy_eV": {"rev-vdW-DF2": -0.17, "r²SCAN+rVV10": -0.38, "optB88-vdW": -0.14, "RPBE": -0.6, "range": "0.46 eV, 143% of their mean size (0.24 eV without RPBE)", "signs": "agree"}, "rates": {"about": "By transition-state theory, at kT/h over the highest in free energy of the top and the two sides, with no tunnelling, diffusion or count of equivalent paths. Where two fragments meet, a constant is per site, and is to be multiplied by both coverages. The adsorbate's atoms vibrate harmonically on a rigid slab, with imaginary modes and those under 50 cm⁻¹ raised to that, which understates the entropy of what is loosely bound.", "°C": [200, 300, 400], "forward": {"rev-vdW-DF2_zero_point_change_to_the_top_eV": -0.11, "rev-vdW-DF2_prefactor_over_the_top_at_300_°C_per_s": "3.1e+12", "log10_rate_constant_per_s": {"rev-vdW-DF2": [10.1, 10.6, 10.9], "r²SCAN+rVV10": [8.3, 9.1, 9.7], "optB88-vdW": [8.8, 9.5, 10.0], "RPBE": [5.4, 6.7, 7.6], "range": [4.7, 3.9, 3.3], "range_without_RPBE": [1.8, 1.5, 1.2]}}, "backward": {"rev-vdW-DF2_zero_point_change_to_the_top_eV": -0.1, "rev-vdW-DF2_prefactor_over_the_top_at_300_°C_per_s": "8.3e+11", "log10_rate_constant_per_s": {"rev-vdW-DF2": [7.6, 8.4, 9.0], "r²SCAN+rVV10": [3.6, 5.1, 6.2], "optB88-vdW": [6.6, 7.6, 8.3], "RPBE": [-1.7, 0.7, 2.5], "range": [9.3, 7.7, 6.5], "range_without_RPBE": [4.0, 3.3, 2.8]}}}, "in_rev-vdW-DF2": {"apart": {"SiHN(C(CH3)(NCH3))(CH3)*": "N to 1 Co (×2); Si to 3 Co", "SiN(C(CH3)(NCH3))(CH3)*": "N to 1 Co; Si to 4 Co", "H*": "H to 3 Co"}, "along_the_path": {"before": {"eV_against_the_top_on_the_structures_mesh": -0.03, "parting_Si16–H17_Å": 1.71, "bonded": "N to 2 Co; C to 1 Co; N to 1 Co; Si to 3 Co; H to 1 Co"}, "top": {"eV_against_the_top_on_the_structures_mesh": 0.0, "parting_Si16–H17_Å": 1.99, "bonded": "N to 2 Co; C to 1 Co; N to 1 Co; Si to 3 Co; H to 1 Co"}, "after": {"eV_against_the_top_on_the_structures_mesh": -0.27, "parting_Si16–H17_Å": 2.93, "bonded": "N to 2 Co; C to 1 Co; N to 1 Co; Si to 3 Co; H to 3 Co"}}, "at_the_top": {"bonds_to_the_slab_Å": {"N5–Co(s)": [1.99, 2.1], "C6–Co(s)": [2.01], "N11–Co(s)": [2.03], "Si16–Co(s)": [2.21, 2.25, 2.51], "H17–Co(s)": [1.55]}, "own_bonds_Å": {"C1–N5": 1.48, "N5–C6": 1.39, "C6–C7": 1.51, "C6–N11": 1.46, "N11–C12": 1.48, "N11–Si16": 1.84}, "bader_charge_e": -0.35, "bader_charges_e": {"C1": 0.28, "N5": -1.05, "C6": 0.58, "C7": 0.02, "N11": -1.31, "C12": 0.29, "Si16": 0.93}, "work_function_eV": {"clean": 5.21, "with_it": 3.81}, "d_band_centre_of_the_bonded_atoms_when_clean_eV": -1.39, "moment_of_the_cell_μB": {"clean": 106.89, "with_it": 104.52}, "largest_move_of_a_slab_atom_Å": 0.23, "wavenumbers_cm-1": "533i 86 112 117 137 153 192 218 229 232 244 267 278 296 332 347 363 413 499 567 639 759 897 986 1004 1009 1060 1078 1093 1130 1167 1253 1347 1378 1382 1405 1410 1421 1424 1435 1439 1636 2895 2904 2913 2961 2980 2982 2999 3012 3034", "structure_Å": "C1 0.00 0.00 2.63; H2 -0.54 0.15 3.58; H3 0.96 -0.50 2.85; H4 0.21 0.99 2.20; N5 -0.87 -0.77 1.72; C6 -1.18 -2.06 2.10; C7 -0.41 -2.73 3.22; H8 -0.65 -2.26 4.20; H9 0.68 -2.65 3.06; H10 -0.66 -3.79 3.28; N11 -2.61 -2.35 2.08; C12 -3.41 -1.56 3.05; H13 -3.31 -0.49 2.82; H14 -4.46 -1.85 2.95; H15 -3.07 -1.75 4.08; Si16 -3.06 -4.11 1.76; H17 -1.27 -4.91 1.42; Co(s) -0.48 -2.19 0.22; Co(s) -1.76 -0.03 0.10; Co(s) -3.04 -2.23 0.10; Co(s) -1.68 -4.42 0.00; Co(s) -4.33 -4.39 -0.02"}}, "run_times": ["a search for a fragment's poses with the learned potential PET-MAD (81 atoms): 594 s on 16 vCPUs (AMD EPYC).", "a search for a step's saddles with the learned potential PET-MAD (81 atoms): 910 s on 16 vCPUs (AMD EPYC).", "rev-vdW-DF2 search for a saddle and its ends in our DFT code, with the learned potential PET-MAD choosing the steps, 2 runs (81 atoms): 655 to 1,447 s each on 16 vCPUs (Intel Xeon).", "rev-vdW-DF2 relaxation of a slab in our DFT code (64 atoms): 82 s on 16 vCPUs (Intel Xeon).", "rev-vdW-DF2 single point on a slab in our DFT code, with a search for lower electronic states, 3 runs (64 to 81 atoms): 138 to 347 s each on 16 vCPUs (AMD EPYC, Intel Xeon).", "r²SCAN+rVV10 single point on a slab in our DFT code, with a search for lower electronic states, 2 runs (64 to 81 atoms): 241 to 379 s each on 16 vCPUs (AMD EPYC).", "optB88-vdW single point on a slab in our DFT code, with a search for lower electronic states, 2 runs (64 to 81 atoms): 277 to 1,068 s each on 16 vCPUs (Intel Xeon).", "RPBE single point on a slab in our DFT code, with a search for lower electronic states, 2 runs (64 to 81 atoms): 124 to 286 s each on 16 vCPUs (AMD EPYC, Intel Xeon).", "searches for saddles and their ends with a learned potential, and not DFT (81 atoms): 17 s on one shared H100.", "rev-vdW-DF2 force constants of an adsorbate by finite differences in our DFT code, 3 runs (81 atoms): 620 to 1,236 s each on 16 vCPUs (AMD EPYC, Intel Xeon)."]}